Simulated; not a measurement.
{"material": "amorphous SiO₂/largely crystalline HfO₂ with an oxide layer of 75% Y and 25% Mo", "family": "dipole layers between amorphous silica and largely crystalline hafnia", "design": {"dopant": "Y", "codopant": "Mo", "share": 25}, "added_cations_1e14_per_cm2": {"Mo": 1.81, "Y": 5.44}, "method": "Learned potentials made this structure. NEP89 quenched the two films, and PET-MAD relaxed them, and then, with every mass set to 25 u, melted the middle of the stack at 5000 K, held it at 3200 K for 4.5 ps, cooled it to 1400 K in 9 ps and then to 100 K, and relaxed it. r²SCAN at 500 eV (PAW, Γ point, dipole correction) then relaxed it for up to 12 steps, towards 0.12 eV/Å. Atoms tagged 0 stayed where the potentials put them, and those tagged 2 moved as one body. The undoped stacks' and crystalline oxides' values were calculated beforehand in the DFT code, with the same PAW files. A threshold shift is the vacuum step of a blank, which is the same stack with a layer of HfO₂, less this stack's.", "check_against_measurements": "This method missed its check: for six elements, differences between mean shifts were 0.32 V off, where 0.25 was allowed and predicting no change gives 0.44. That supports a large change's direction, and not its size. The other quantities are unchecked. No measured shift was compared for Mo. Measured with Y alone, in other stacks: −0.14 V for 0.1 nm of its oxide, and −0.22 V for 0.7 nm (Zheng et al., IEEE Transactions on Electron Devices, 2022).", "limits": "There is no silicon channel, gate metal or fixed charge, and the layer was put at the interface by hand. The potentials have no explicit long-range electrostatics. PET-MAD's energies favour large dipoles more than r²SCAN's do, so it probably exaggerates differences between layers. The slab's free faces can set its gap. The melt's height is fixed by an assumed volume for each oxide, which the added thickness mostly repeats.", "note": "This is one small glass. Its step scatters from glass to glass by 0.6 to 1.2 V, depending on the layer, so only the mean of many is a prediction. A state's shares are as the DFT code divides it among the atoms, and another division would give other shares.", "zero_of_the_shifts": "The blank only adds HfO₂ to HfO₂, which should shift nothing, yet its vacuum step lies 0.26 ± 0.05 V from that of the stack with no layer, for an unknown cause. So the zero of these shifts is unsure by about that much, and those from the blank were mostly more negative than the measured ones.", "threshold_shift_of_all_cells_V": {"mean": -0.419, "standard_error": 0.08, "cells": 128, "mean_from_the_stack_with_no_layer": -0.154}, "r2SCAN": {"vacuum_step_hafnia_less_silica_eV": -1.072, "slab_gap_eV": 2.385, "highest_filled_state_shares": {"O": 0.95, "Si": 0.02, "Hf": 0.0, "Y": 0.02, "Mo": 0.0}, "lowest_empty_state_shares": {"O": 0.37, "Si": 0.0, "Hf": 0.02, "Y": 0.02, "Mo": 0.58}, "threshold_shift_V": 0.618, "largest_force_left_eV_per_angstrom": 0.048, "dopants": {"Mo": {"effective_coordination_number": 4.3, "oxygen_bond_angstrom": 1.829, "share_of_its_oxygens_on_Si": 0.0, "share_of_its_oxygens_on_Hf": 0.67}, "Y": {"effective_coordination_number": 5.48, "oxygen_bond_angstrom": 2.289, "share_of_its_oxygens_on_Si": 0.45, "share_of_its_oxygens_on_Hf": 0.48}}, "Si_O_Si_bridges": 41, "oxygens_on_one_Si": 14, "O_O_bonds": 0}, "structure_from_the_learned_potentials": {"cell_angstrom": [10.5, 10.5, 30.0], "elements": "O O Si Si Si O O O Si O O Si O O Si O Si O Si Si O O O O O Si O Si O O O O Si O Si Si O O Si O O O O Si O O O O O O Si O O Si O O O O O O Si O Si O Si Si O O O Si Si O O O O O O O Hf O O Hf O Hf O Hf Hf O Hf O Hf Hf O O Hf O O O Hf O O O O O O Hf O O Hf O O Hf O O Hf O Hf O Hf O Hf Hf Hf O Hf O Hf O O O Hf O O O O O O O O O Hf O O Hf O Y Y Y O O O Mo O O O O O O Mo Y Y O Y O O O O", "tags": "11100011100110011011101000011110000000100010011110101111001111101011100022111121112122111221121122212221122111211111211112212211121212112211111211111111111111111111111", "positions_angstrom": [[5.231, 8.93, 10.692], [9.623, 0.853, 10.671], [0.816, 6.539, 11.047], [5.177, 0.056, 7.021], [10.236, 8.836, 7.407], [8.065, 0.122, 8.721], [10.163, 3.155, 12.323], [1.611, 10.185, 10.528], [5.943, 2.368, 11.653], [1.141, 4.42, 7.801], [4.697, 5.555, 5.841], [1.201, 3.468, 11.858], [5.004, 2.018, 12.901], [2.021, 5.082, 5.436], [1.091, 3.98, 6.235], [1.7, 7.723, 11.74], [5.608, 0.688, 17.585], [6.965, 6.523, 6.984], [9.155, 10.151, 9.78], [4.826, 4.758, 9.672], [1.14, 6.488, 9.458], [5.476, 10.496, 8.584], [8.059, 6.896, 9.355], [4.266, 1.364, 6.622], [8.49, 2.088, 6.992], [3.159, 6.142, 5.967], [2.283, 10.496, 5.651], [5.177, 10.483, 10.15], [1.197, 5.045, 11.496], [2.328, 3.439, 13.06], [5.094, 6.25, 10.283], [9.384, 10.019, 6.611], [2.674, 8.983, 6.165], [4.204, 9.258, 6.742], [2.622, 1.268, 6.635], [8.585, 3.684, 6.648], [8.774, 4.814, 7.828], [2.877, 6.382, 7.554], [2.252, 1.034, 9.882], [6.706, 0.15, 6.415], [2.934, 7.616, 5.283], [1.292, 8.655, 6.996], [7.495, 2.822, 11.954], [8.154, 0.487, 7.142], [1.854, 2.555, 6.056], [8.445, 9.094, 10.878], [3.203, 4.653, 9.466], [4.581, 4.711, 14.099], [5.34, 3.55, 10.641], [9.471, 7.399, 7.214], [3.035, 4.379, 14.37], [7.084, 4.106, 6.057], [7.056, 7.137, 11.75], [8.659, 3.304, 13.004], [6.26, 0.912, 10.916], [4.754, 7.232, 12.749], [10.009, 3.853, 5.802], [5.543, 4.683, 8.204], [2.909, 9.758, 12.842], [9.744, 6.82, 11.36], [8.366, 7.451, 10.83], [2.308, 5.824, 14.738], [1.6, 9.383, 11.953], [2.164, 1.002, 8.194], [5.448, 7.438, 11.33], [2.068, 5.464, 8.617], [8.236, 4.681, 13.634], [3.806, 0.848, 10.312], [7.456, 10.135, 14.167], [8.352, 6.4, 7.847], [6.032, 5.204, 6.731], [10.206, 9.215, 8.988], [9.374, 3.372, 23.073], [1.868, 10.232, 22.454], [9.39, 1.549, 20.929], [8.605, 9.775, 16.365], [2.046, 10.277, 19.252], [0.025, 8.508, 20.257], [3.31, 8.632, 22.902], [10.378, 5.396, 20.824], [6.453, 5.561, 16.325], [8.914, 5.225, 19.325], [9.952, 8.716, 24.717], [5.986, 3.865, 21.684], [1.898, 1.637, 24.379], [3.079, 1.596, 22.716], [6.029, 3.834, 17.408], [5.02, 5.768, 21.718], [7.862, 1.242, 15.697], [4.127, 3.414, 22.869], [8.685, 1.453, 22.868], [0.451, 10.482, 20.59], [6.686, 9.473, 20.442], [6.809, 4.788, 23.613], [5.869, 0.108, 21.849], [3.05, 10.067, 15.444], [9.764, 7.066, 22.832], [7.211, 7.779, 24.644], [5.936, 6.652, 23.692], [0.896, 1.621, 14.685], [9.879, 10.207, 22.577], [1.503, 3.588, 22.579], [1.979, 8.684, 24.533], [6.786, 2.002, 22.089], [0.794, 8.517, 17.098], [0.625, 6.958, 24.292], [1.722, 6.848, 22.594], [1.779, 1.724, 20.888], [6.247, 7.559, 20.598], [2.5, 5.182, 20.956], [1.891, 5.063, 24.602], [3.256, 1.442, 19.215], [10.209, 3.408, 19.13], [9.578, 1.887, 16.828], [5.236, 6.983, 17.078], [7.77, 3.764, 18.433], [8.718, 5.276, 22.834], [5.013, 6.977, 19.123], [1.14, 3.662, 20.5], [4.31, 5.097, 17.484], [1.369, 7.075, 20.549], [3.022, 5.209, 22.893], [0.51, 3.42, 24.273], [5.403, 3.952, 19.765], [8.381, 8.575, 23.239], [9.894, 1.455, 24.561], [2.497, 9.521, 17.251], [7.814, 4.537, 21.125], [6.941, 8.193, 17.266], [7.378, 10.369, 23.237], [3.875, 5.239, 19.431], [9.915, 5.246, 24.614], [7.866, 6.959, 19.578], [5.395, 8.424, 22.455], [7.436, 6.995, 22.226], [3.0, 8.171, 21.003], [3.94, 6.799, 23.954], [4.306, 0.056, 23.14], [6.02, 0.191, 16.096], [9.806, 0.113, 18.91], [8.86, 1.88, 18.88], [4.404, 1.263, 20.878], [2.672, 3.435, 19.18], [0.686, 10.305, 24.167], [7.11, 1.016, 18.214], [9.23, 8.495, 18.223], [6.44, 5.78, 14.071], [1.316, 6.314, 16.833], [6.74, 2.807, 15.917], [3.345, 7.708, 16.661], [4.805, 2.122, 17.797], [0.898, 2.383, 16.243], [9.881, 6.323, 17.979], [5.552, 7.922, 15.152], [1.932, 1.367, 17.34], [0.271, 9.661, 12.799], [4.41, 10.264, 18.222], [0.667, 4.116, 16.379], [7.283, 8.792, 15.452], [3.294, 1.288, 14.008], [3.406, 8.039, 14.268], [2.135, 6.363, 18.838], [9.017, 0.244, 12.591], [2.885, 3.11, 15.432], [1.678, 2.38, 10.694], [8.712, 1.989, 14.028], [8.153, 7.491, 14.739]]}, "structure_after_r2SCAN": {"cell_angstrom": [10.5, 10.5, 30.0], "elements": "O O Si Si Si O O O Si O O Si O O Si O Si O Si Si O O O O O Si O Si O O O O Si O Si Si O O Si O O O O Si O O O O O O Si O O Si O O O O O O Si O Si O Si Si O O O Si Si O O O O O O O Hf O O Hf O Hf O Hf Hf O Hf O Hf Hf O O Hf O O O Hf O O O O O O Hf O O Hf O O Hf O O Hf O Hf O Hf O Hf Hf Hf O Hf O Hf O O O Hf O O O O O O O O O Hf O O Hf O Y Y Y O O O Mo O O O O O O Mo Y Y O Y O O O O", "tags": "11100011100110011011101000011110000000100010011110101111001111101011100022111121112122111221121122212221122111211111211112212211121212112211111211111111111111111111111", "positions_angstrom": [[5.257, 8.968, 10.695], [9.663, 0.88, 10.616], [0.821, 6.56, 11.04], [5.177, 0.056, 7.021], [10.236, 8.836, 7.407], [8.065, 0.122, 8.721], [10.218, 3.159, 12.287], [1.641, 10.197, 10.509], [5.995, 2.399, 11.635], [1.141, 4.42, 7.801], [4.697, 5.555, 5.841], [1.255, 3.499, 11.84], [5.066, 2.031, 12.882], [2.021, 5.082, 5.436], [1.091, 3.98, 6.235], [1.706, 7.751, 11.714], [5.733, 0.705, 17.534], [6.965, 6.523, 6.984], [9.165, 10.161, 9.769], [4.838, 4.784, 9.671], [1.13, 6.483, 9.45], [5.476, 10.496, 8.584], [8.068, 6.914, 9.351], [4.266, 1.364, 6.622], [8.49, 2.088, 6.992], [3.159, 6.142, 5.967], [2.283, 10.496, 5.651], [5.196, 10.516, 10.149], [1.219, 5.082, 11.516], [2.4, 3.476, 13.021], [5.108, 6.289, 10.243], [9.384, 10.019, 6.611], [2.674, 8.983, 6.165], [4.204, 9.258, 6.742], [2.622, 1.268, 6.635], [8.585, 3.684, 6.648], [8.774, 4.814, 7.828], [2.877, 6.382, 7.554], [2.273, 1.052, 9.874], [6.706, 0.15, 6.415], [2.934, 7.616, 5.283], [1.292, 8.655, 6.996], [7.557, 2.816, 11.952], [8.154, 0.487, 7.142], [1.854, 2.555, 6.056], [8.468, 9.121, 10.88], [3.211, 4.671, 9.478], [4.673, 4.726, 14.039], [5.388, 3.601, 10.651], [9.471, 7.399, 7.214], [3.128, 4.407, 14.316], [7.084, 4.106, 6.057], [7.068, 7.156, 11.731], [8.723, 3.348, 12.979], [6.293, 0.955, 10.877], [4.764, 7.243, 12.709], [10.009, 3.853, 5.802], [5.543, 4.683, 8.204], [2.95, 9.777, 12.809], [9.752, 6.837, 11.356], [8.383, 7.48, 10.821], [2.412, 5.848, 14.696], [1.633, 9.404, 11.936], [2.164, 1.002, 8.194], [5.465, 7.465, 11.301], [2.068, 5.464, 8.617], [8.316, 4.748, 13.558], [3.826, 0.879, 10.312], [7.547, 10.188, 14.104], [8.352, 6.4, 7.847], [6.032, 5.204, 6.731], [10.206, 9.215, 8.988], [9.519, 3.389, 23.009], [2.014, 10.25, 22.39], [9.544, 1.575, 20.872], [8.718, 9.785, 16.294], [2.175, 10.302, 19.186], [0.171, 8.534, 20.205], [3.456, 8.65, 22.839], [10.518, 5.42, 20.77], [6.569, 5.578, 16.261], [9.055, 5.246, 19.267], [10.098, 8.733, 24.654], [6.133, 3.878, 21.625], [2.044, 1.655, 24.315], [3.225, 1.613, 22.652], [6.161, 3.86, 17.36], [5.177, 5.789, 21.666], [7.982, 1.258, 15.675], [4.273, 3.432, 22.805], [8.831, 1.47, 22.805], [0.583, 10.5, 20.53], [6.831, 9.493, 20.384], [6.955, 4.806, 23.55], [6.014, 0.122, 21.798], [3.16, 10.096, 15.406], [9.91, 7.083, 22.768], [7.357, 7.796, 24.58], [6.081, 6.67, 23.629], [0.978, 1.647, 14.639], [10.024, 10.225, 22.514], [1.649, 3.605, 22.516], [2.125, 8.701, 24.469], [6.935, 2.016, 22.025], [0.914, 8.543, 17.037], [0.771, 6.976, 24.229], [1.868, 6.865, 22.53], [1.918, 1.74, 20.824], [6.388, 7.577, 20.538], [2.642, 5.2, 20.893], [2.037, 5.08, 24.538], [3.396, 1.463, 19.164], [10.343, 3.428, 19.08], [9.704, 1.91, 16.782], [5.364, 7.009, 17.016], [7.909, 3.795, 18.365], [8.864, 5.293, 22.77], [5.161, 6.988, 19.062], [1.28, 3.68, 20.441], [4.43, 5.119, 17.424], [1.5, 7.091, 20.494], [3.168, 5.226, 22.83], [0.656, 3.438, 24.21], [5.541, 3.97, 19.703], [8.527, 8.593, 23.175], [10.04, 1.473, 24.497], [2.608, 9.544, 17.211], [7.956, 4.551, 21.062], [7.048, 8.219, 17.197], [7.524, 10.386, 23.173], [4.012, 5.261, 19.368], [10.06, 5.264, 24.55], [8.006, 6.981, 19.52], [5.541, 8.441, 22.392], [7.582, 7.018, 22.164], [3.141, 8.189, 20.941], [4.086, 6.816, 23.89], [4.452, 0.074, 23.077], [6.135, 0.198, 16.052], [9.935, 0.132, 18.853], [9.003, 1.904, 18.82], [4.547, 1.289, 20.826], [2.806, 3.453, 19.125], [0.832, 10.323, 24.103], [7.239, 1.044, 18.152], [9.352, 8.516, 18.157], [6.515, 5.836, 14.006], [1.444, 6.337, 16.788], [6.852, 2.808, 15.886], [3.457, 7.737, 16.625], [4.93, 2.138, 17.743], [1.028, 2.424, 16.189], [10.017, 6.352, 17.932], [5.638, 7.931, 15.093], [2.055, 1.405, 17.287], [0.318, 9.715, 12.79], [4.54, 10.284, 18.177], [0.76, 4.151, 16.333], [7.371, 8.834, 15.382], [3.362, 1.296, 13.967], [3.481, 8.07, 14.245], [2.271, 6.385, 18.788], [9.098, 0.346, 12.564], [2.962, 3.14, 15.382], [1.714, 2.404, 10.676], [8.809, 2.065, 14.029], [8.201, 7.531, 14.625]]}, "run_times": ["melt and quench of 2 cells with the learned potential PET-MAD, 64 runs (167 atoms): 3,238 to 5,527 s each on 4 vCPUs (AMD EPYC, Intel Xeon).", "r²SCAN relaxation, 128 runs (167 atoms): 131 to 953 s each on 16 vCPUs (AMD EPYC, Intel Xeon).", "HSE06 single point, 4 runs (167 atoms): 482 to 805 s each on 16 vCPUs (AMD EPYC, Intel Xeon)."]}